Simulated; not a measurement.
{"formula": "Cs3AgCa2Cl9", "space_group": "P-3m1", "property": "orbital make-up of the electronic states", "method": {"name": "r²SCAN+rVV10, with Löwdin's projections of the states", "program": "our DFT code", "known_error": "In our tests on 61 crystals, our DFT code and VASP agreed within 0.05 eV on a centre and 1 point on a share nine times in ten, but another choice of orbitals often changes a share by 10 to 60% of itself, and typically moves a centre by 0.1 eV, or by 0.3 for an early metal's d and 0.7 for a metal's p."}, "notes": ["Our DFT code projects the states on free atoms' orbitals, made orthogonal by Löwdin's method, and our own script averages over energy, so counts and shares are approximate.", "A shell's centre is the mean energy of the middle 80% of its filled states, over all its element's atoms, and its marks are the means around their 10% and 90% points. Its count includes its share of the bonds, so a formally empty shell has one too.", "Energies are from the Fermi level, and states are counted down to −12 eV, or −17 for Cs 5p and Cl 3p. A shell may have gaps between its marks, so its centre is a mean and needn't be a level. Weight in a distant band can pull a mark far out, and the centre too.", "Densities of states are of both spins, and are converged to about 5%, except beside narrow peaks and in dips. Those at the Fermi level are averaged over about 0.1 eV, so beside a steep edge they take in its tail.", "The empty d shell of Cs isn't projected on, though those of Ca, Sr and Ba are. So the other atoms' figures take in part of that weight, and can read up to about a fifth higher than they would beside one of those three.", "The rest of the states lies in shells that aren't named, such as most elements' outer s, or in no orbital, as between the atoms. Most metals' empty p shells aren't projected on, so their neighbours' counts and shares take in part of that weight.", "The empty d shell of Ca is projected on for the shares, and not for the counts.", "The d shell of Ca is wide enough to take in part of the neighbours' states, so its weight at the Fermi level can be too high.", "These states are calculated without spin–orbit coupling, which would split Cs 5p.", "The remaining notes are on the crystal's structure and ground state.", "Without a U, r²SCAN+rVV10 can turn an insulating oxide or halide with moments into a metal.", "r²SCAN+rVV10 can give a metal moments that are too large, or that the real one lacks, and can choose the wrong order."], "caution": "The crystal's structure or ground state is in some doubt; see the notes after the results.", "structure": {"cell": {"a": 7.478, "c": 9.201}, "sites": [["Cs", "1a", 0, 0, 0], ["Cs", "2d", "1/3", "2/3", 0.3377], ["Ag", "1b", 0, 0, 0.5], ["Ca", "2d", "1/3", "2/3", 0.8294], ["Cl", "3e", 0.5, 0, 0], ["Cl", "6i", 0.1634, 0.8366, 0.6607]], "relaxed_in": "r²SCAN+rVV10", "starting_structure": "a calculated one from the Alexandria database"}, "values": {"filled_shells": {"Cs 5p": {"electrons_per_atom": 6.0, "centre_eV": -6.62, "lower_mark_eV": -6.7, "upper_mark_eV": -6.5}, "Ag 4d": {"electrons_per_atom": 9.5, "centre_eV": -3.1, "lower_mark_eV": -4.3, "upper_mark_eV": -0.8}, "Cl 3p": {"electrons_per_atom": 5.7, "centre_eV": -1.85, "lower_mark_eV": -3.3, "upper_mark_eV": -1.0}}, "states_at_the_fermi_level_per_eV_per_atom": 0.53, "mean_states_per_eV_per_atom_in_ranges_from_the_fermi_level": {"−1.5 to 0 eV": 1.03, "−0.3 to 0 eV": 0.23, "0 to 0.3 eV": 0.22, "0 to 1.5 eV": 0.043}, "shares_at_the_fermi_level_percent": {"Cl 3p": 57, "Ag 4d": 37, "Ca 3d": 3, "the rest": 3}, "states_at_the_fermi_level_per_eV_per_atom_of_its_element": {"Ag 4d": 2.94, "Ca 3d": 0.11, "Cl 3p": 0.51}}, "ground_state": {"method": "r²SCAN+rVV10", "program": "our DFT code", "energy_above_hull_meV_per_atom": 53, "magnetic_order": "ferromagnetic", "kind_of_order_is_decided_in_this_method": false}, "notes_on_the_results": {"notes": ["Within 1.5 eV of the Fermi level the density of states, per eV and atom and averaged over about 0.1 eV, is highest (2.97) at −1.30 eV. It stays above half of that from −1.78 to −1.07 eV, which reaches beyond those 1.5 eV. Within 1.5 eV of the Fermi level it is lowest (0.000) at the upper end of that range.", "The remaining notes are on the crystal's structure and ground state.", "The magnetic order is undecided, since the lowest states are too close to rank with confidence.", "The Ag ions lie on a symmetry axis and, by a rough count from the net moment, may have their d level partly filled. Uniform strains that split it led to no clearly lower state, but no run started from a Jahn–Teller distortion that alternates from ion to ion. So r²SCAN+rVV10 could have missed a gap that needs such a distortion, or an order of the orbitals or charges.", "The ground state's Fermi level lies less than 0.1 eV below a gap of about 5.0 eV, with 1 hole between them for every 15 atoms."]}, "run_times": {"this_property": ["Our DFT code, r²SCAN+rVV10 single point with density of states, 2 runs (15 atoms, 144 k-points, 700-point k-mesh for the density of states, spin-polarised): 1.7 to 2.4 min each on 16 vCPUs (Intel Xeon).", "Of these, the runs added for the analysis of the shells (methods run: r²SCAN+rVV10) used 38 vCPU-minutes.", "Of these, the runs added for the analysis of the Fermi level (methods run: r²SCAN+rVV10) used 27 vCPU-minutes.", "A calculation may also rest on runs that weren't added for it."]}}